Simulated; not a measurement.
{"subject": "Segregation of Zn in place of Al to the (112)[1-10] symmetric tilt boundary of CuAl2 (θ phase)", "series": ["Guests in place of Al at the (112)[1-10] symmetric tilt boundary of CuAl2 (θ phase), in which the guest changes", "Zn in place of Al at the grain boundaries of CuAl2 (θ phase), in which the boundary changes"], "method": "Plane-wave PAW r²SCAN, at a cutoff of 450 eV, with no spin–orbit coupling, zero-point energy or entropy. The periodic cell has 138 sites and one guest for every 0.83 nm² of the boundary, 9.8 Å from its images. Its size is fixed, and its second boundary, whose atoms are held, is 12.1 Å away. The learned potential PET-MAD proposed forms at the boundary from 124 starts. r²SCAN relaxed 16 of those forms, mostly the likeliest to be lowest. The perfect crystal, in a cell of 96 sites, was searched likewise. Throughout, the perfect crystal included, the guest replaces one Al atom. It may prefer another sort of site, which isn't compared here. A guest beside a vacancy wasn't tried, and a large one may lie lower there. Relaxations ran to 0.015 eV/Å, looser than the program's default, on 6 k-points with a Gaussian smearing of 0.25 eV. Each energy is a single point on 31 k-points, at a smearing of 0.15 eV, with a search for lower electronic states, extrapolated to no smearing. In those the program solves a few k-points and interpolates to the rest, which isn't its default, and the search's trials take a coarser mesh. The other cells' meshes are about as dense. The other methods are such single points on r²SCAN's lowest structures, scaled to their own volume of CuAl2: PBEsol (360 eV, lengths × 1.0011) and RPBE (360 eV, lengths × 1.0199). Neighbours are an element's atoms up to 1.25 times as far as its nearest. A Bader charge is left out where the program warned that the basins are ill-defined. A segregation energy is a form's energy less that of the guest's lowest form in the perfect crystal, so a negative one means that the boundary binds it. Whether the guest would dissolve or precipitate isn't tested.", "known_errors": "In our tests on 6 cases in conducting compounds, twice the area moved the lowest segregation energy by 0.03 eV on average (3% of the mean size, and at most 0.05 eV), and the change in the work of separation by 0.02 eV on average (2% of the mean size, and at most 0.03 eV). Harder searches on other potentials found a form over 0.05 eV lower, in the bulk or at the boundary, in 1 of 20 random cases, and on the faces in 1 of 20. The wider cells were of NiAl, RuAl and TiN, the searches were in those, ZrN and TaN, and neither had a silicide or an antisite.", "lab_check": "Too few measurements could be compared to pass or fail our segregation energies in conducting compounds. Against the only one, a loosely measured free energy in NiAl, r²SCAN bound the guest too strongly, by 438% of the measured size.", "clean_boundary": {"method": "r²SCAN", "crystal": "θ phase", "disorientation_deg": 59.03, "energy_J_m2": 0.232, "excess_volume_A": 0.06, "work_of_separation_J_m2": 2.27, "roomiest_hole_radius_A": 2.33, "roomiest_hole_radius_in_the_bulk_A": 1.85, "repeat_in_coincidence_cells": 2, "found_by": "A search of 14,672 trials on interatomic potentials, ranked by the learned PET-MAD, varied the grains' slide, the boundary's number of atoms and its repeat, at the crystal's composition. r²SCAN relaxed the lowest candidates, and this is the lowest of those that ended soundly, or the simplest that ties with it."}, "in_the_perfect_crystal": [{"form": "in place of Al", "r²SCAN": {"site_without_the_guest": {"neighbours": "4 Cu at a mean 2.56 Å and 11 Al at a mean 3.04 Å", "Voronoi_volume_A3": 15.6}, "guest_to_neighbours_A": {"Cu": [2.56, 2.56, 2.57, 2.57], "Al": [2.7, 2.81, 2.82, 3.07, 3.07, 3.08, 3.08, 3.16, 3.16, 3.21, 3.21]}, "guest_Voronoi_volume_A3": 15.5, "largest_move_of_the_host_A": 0.03, "guest_Bader_charge_e": -0.07}}], "at_the_boundary": [{"form": "in place of Al, 0.2 Å from the plane", "such_places_per_nm2": 1.21, "r²SCAN": {"site_without_the_guest": {"neighbours": "3 Cu at a mean 2.48 Å and 9 Al at a mean 2.89 Å", "Voronoi_volume_A3": 14.9}, "guest_to_neighbours_A": {"Cu": [2.48, 2.49, 2.58], "Al": [2.68, 2.72, 2.73, 2.76, 2.8, 2.8, 2.86, 3.06, 3.22]}, "guest_Voronoi_volume_A3": 14.6, "largest_move_of_the_host_A": 0.12, "guest_Bader_charge_e": -0.43, "segregation_energy_eV": -0.32}}, {"form": "in place of Al, 0.2 Å from the plane", "such_places_per_nm2": 1.21, "r²SCAN": {"site_without_the_guest": {"neighbours": "3 Cu at a mean 2.46 Å and 9 Al at a mean 2.89 Å", "Voronoi_volume_A3": 14.9}, "guest_to_neighbours_A": {"Cu": [2.47, 2.48, 2.53], "Al": [2.58, 2.61, 2.73, 2.93, 2.95, 2.96, 2.98, 3.0, 3.03]}, "guest_Voronoi_volume_A3": 14.6, "largest_move_of_the_host_A": 0.07, "segregation_energy_eV": -0.32}}, {"form": "in place of Al, 0.2 Å from the plane", "such_places_per_nm2": 1.21, "r²SCAN": {"site_without_the_guest": {"neighbours": "5 Cu at a mean 2.62 Å and 6 Al at a mean 2.83 Å", "Voronoi_volume_A3": 15.3}, "guest_to_neighbours_A": {"Cu": [2.46, 2.49, 2.66, 2.7, 2.89], "Al": [2.54, 2.55, 2.66, 2.86, 3.0, 3.06]}, "guest_Voronoi_volume_A3": 15.1, "largest_move_of_the_host_A": 0.07, "guest_Bader_charge_e": -0.49, "segregation_energy_eV": -0.32}}, {"form": "in place of Al, 0.7 Å from the plane (the tightest site)", "such_places_per_nm2": 1.21, "r²SCAN": {"site_without_the_guest": {"neighbours": "6 Cu at a mean 2.57 Å and 6 Al at a mean 2.82 Å", "Voronoi_volume_A3": 13.7}, "guest_to_neighbours_A": {"Cu": [2.48, 2.5, 2.53, 2.57, 2.63, 2.81], "Al": [2.6, 2.63, 2.65, 2.8, 2.9, 3.05]}, "guest_Voronoi_volume_A3": 13.4, "largest_move_of_the_host_A": 0.17, "segregation_energy_eV": -0.31}}, {"form": "in place of Al, 0.7 Å from the plane", "such_places_per_nm2": 1.21, "r²SCAN": {"site_without_the_guest": {"neighbours": "5 Cu at a mean 2.55 Å and 6 Al at a mean 2.80 Å", "Voronoi_volume_A3": 14.5}, "guest_to_neighbours_A": {"Cu": [2.46, 2.49, 2.61, 2.64, 2.68], "Al": [2.61, 2.64, 2.7, 2.72, 2.8, 3.03]}, "guest_Voronoi_volume_A3": 14.3, "largest_move_of_the_host_A": 0.12, "segregation_energy_eV": -0.29}}, {"form": "in place of Al, 1.1 Å from the plane", "such_places_per_nm2": 1.21, "r²SCAN": {"site_without_the_guest": {"neighbours": "3 Cu at a mean 2.55 Å and 10 Al at a mean 2.98 Å", "Voronoi_volume_A3": 15.9}, "guest_to_neighbours_A": {"Cu": [2.5, 2.59, 2.61], "Al": [2.7, 2.75, 2.81, 2.89, 2.93, 3.04, 3.09, 3.09, 3.1, 3.13]}, "guest_Voronoi_volume_A3": 15.8, "largest_move_of_the_host_A": 0.09, "segregation_energy_eV": -0.25}}, {"form": "in place of Al, 1.0 Å from the plane (the roomiest site)", "such_places_per_nm2": 1.21, "r²SCAN": {"site_without_the_guest": {"neighbours": "3 Cu at a mean 2.65 Å and 9 Al at a mean 3.03 Å", "Voronoi_volume_A3": 17.6}, "guest_to_neighbours_A": {"Cu": [2.5, 2.64, 2.89], "Al": [2.6, 2.82, 2.82, 2.95, 2.96, 3.04, 3.14]}, "guest_Voronoi_volume_A3": 17.4, "largest_move_of_the_host_A": 0.07, "segregation_energy_eV": -0.19}}], "lowest_form": {"segregation_energy_eV": {"r²SCAN": -0.32, "PBEsol": -0.32, "RPBE": -0.27}, "agreement": "The methods agree on the sign. In r²SCAN, PBEsol and RPBE the boundary binds the guest. They span 0.05 eV, or 16% of the largest."}, "cohesion": {"method": "The cell is parted at the weakest cut that was found for the clean boundary (others may be as weak) by 13 Å of vacuum, with a dipole correction, and relaxed. The change in the work of separation is the guest's energy on the faces less that in its lowest form at the boundary (Rice and Wang's measure), so a positive one strengthens it and a negative one embrittles it. This is ideal brittle parting, with no plasticity, and it matters only as far as the guest gathers there. r²SCAN relaxed 8 of the potential's forms on the faces.", "lab_check": "Too few measurements could be compared to pass or fail our changes to cohesion in conducting compounds. r²SCAN had the right sign for 0 of 2 guests that mechanical tests find to strengthen NiAl's boundaries, or for 2 of 2 with the guest left where the cut finds it. No other compound was checked.", "doubts": ["Some of these results are doubtful; see the notes after them."], "with_the_guest_in_its_lowest_form_on_or_just_under_either_face": {"form": "0.2 Å beyond the outermost plane of a face that ends in Al, with one Al site left empty on the other face", "r²SCAN": {"site_without_the_guest": {"neighbours": "2 Cu at a mean 2.59 Å and 4 Al at a mean 2.84 Å"}, "guest_to_neighbours_A": {"Cu": [2.51], "Al": [2.55, 2.58, 2.69, 2.94]}, "largest_move_of_the_host_A": 1.13, "guest_Bader_charge_e": -0.37, "change_in_work_function_eV": -0.01, "segregation_energy_eV": -0.53}, "change_in_work_of_separation_eV_per_guest": {"r²SCAN": -0.21, "PBEsol": -0.14, "RPBE": -0.37}, "at_this_coverage": {"r²SCAN": {"J_m2": -0.04, "percent_of_the_clean_work": -1.8}}, "agreement": "The methods agree on the sign. In r²SCAN, PBEsol and RPBE it lowers the work of separation of the boundary. They span 0.23 eV, or 62% of the largest."}, "with_the_guest_left_where_that_cut_finds_it": "the same form", "notes_on_the_results": {"doubts": ["So its faces are metastable, and the value of a guest that disturbs them is unsure by up to about 0.7 eV."]}}, "structure": {"about": "The lowest form at the boundary, relaxed in r²SCAN, in Å, from the guest outwards. The boundary is normal to z.", "cell": [[8.487, 4.875, 0.0], [0.0, 9.75, 0.0], [0.0, 0.0, 24.134]], "atoms": "Zn 0.00 0.00 0.00; Cu -1.08 -1.46 -1.69; Cu 1.04 -1.42 1.76; Cu -2.56 0.30 0.11; Al 1.05 2.21 -1.10; Al 1.57 1.02 1.97; Al 1.08 -0.24 -2.50; Al -1.03 2.33 1.06; Al -1.66 1.06 -1.98; Al -1.13 -0.08 2.56; Al 1.13 -2.51 -0.78; Al -1.05 -2.60 1.21; Al 3.11 -0.66 0.50; Cu 3.08 2.04 0.42; Al -3.16 -2.17 -0.48; Cu -3.24 -1.38 1.84; Cu 3.21 -1.58 -1.75; Cu -1.07 3.48 -1.65; Cu 1.15 3.45 1.74; Cu -1.01 -0.30 -3.91; Cu 1.00 -0.23 3.98; Al -3.24 2.78 -0.48; Al 3.86 0.85 -1.76; Al -0.21 2.20 -3.94; Al 0.25 2.26 3.97; Al -3.94 1.17 2.05; Al 1.81 -3.74 1.99; Al -1.77 -3.85 -2.01; Al 3.14 -1.43 3.27; Al 0.23 -2.64 3.95; Al -0.22 -2.68 -3.93; Al -3.13 -1.58 -3.25; Al 0.24 4.85 -0.03; Cu 3.20 3.34 -1.75; Cu 3.22 -0.32 -3.86; Al 2.45 2.13 -3.87; Cu -3.23 -0.19 4.01; Cu -2.20 -4.68 0.23; Al -2.42 2.28 4.02; Al 2.45 -2.74 -3.88; Al -2.45 -2.59 4.03; Al 1.10 -0.37 -5.32; Al 1.11 4.76 -2.56; Al -1.11 -0.28 5.41; Al 3.23 4.48 0.43; Al -3.13 0.97 -4.56; Al 3.16 3.39 3.28; Al 3.13 1.08 4.66; Al -1.09 -5.04 2.60; Al -3.85 -3.80 2.03; Cu -1.02 0.90 -6.00; Cu 1.03 4.65 3.94; Cu 1.02 0.97 6.06; Al -1.77 -1.54 -6.00; Al 1.78 -1.47 6.06; Cu -1.01 -5.17 -3.92; Al -3.13 -3.91 -4.58; Cu 3.23 4.54 -3.88; Cu 3.22 0.87 -5.96; Cu -3.23 1.01 6.10; Al 1.11 2.15 -6.64; Al 1.10 4.50 -5.35; Al -1.78 3.35 -6.00; Al 1.78 3.41 6.05; Al -1.10 2.24 6.72; Cu -3.23 -5.08 4.03; Al 3.98 5.76 -1.87; Cu 1.01 -3.91 6.04; Al 1.09 -2.72 -6.65; Cu -3.24 -6.24 1.85; Cu -1.01 -3.97 -6.02; Al -1.10 -2.63 6.72; Al 3.99 -1.56 -5.96; Al -4.00 -1.44 6.09; Al -1.10 -5.16 5.41; Al -3.13 -6.44 -3.24; Al 3.99 3.31 -5.97; Cu -3.23 -3.88 6.10; Al -3.14 0.79 -7.40; Al -0.24 -0.39 -8.08; Al 0.20 -0.33 8.12; Al 3.14 0.91 7.50; Al 3.14 5.96 4.66; Cu -1.00 2.11 -8.07; Al 2.42 -0.41 -8.04; Cu 1.01 2.17 8.14; Al -2.46 -0.25 8.19; Cu 1.01 -2.71 8.14; Cu -1.04 -2.78 -8.12; Cu 3.23 5.75 -5.96; Cu 3.23 2.06 -8.05; Al -3.14 -4.09 -7.41; Cu -3.23 2.19 8.20; Cu 3.22 -2.80 -8.03; Cu -3.23 -2.67 8.18; Al -0.23 4.51 -8.10; Al 0.22 4.56 8.12; Al -3.17 -1.52 -8.78; Al 3.13 -1.44 8.82; Al 2.44 4.46 -8.04; Al -4.00 -6.31 6.10; Al 1.13 1.94 -9.47; Al -1.09 2.11 9.53; Al 1.09 -2.83 -9.46; Al 3.13 5.79 7.48; Al -2.45 -5.14 8.18; Al 3.13 3.45 8.81; Al -1.10 -2.88 9.51; Al -1.66 0.84 -10.02; Al 1.73 0.81 10.04; Cu -1.16 -1.57 -10.33; Cu 1.07 -1.60 10.42; Al 3.94 0.71 -10.02; Cu 3.24 -1.63 -10.22; Cu -1.05 3.27 -10.31; Cu -3.21 -1.46 10.32; Cu 1.07 3.31 10.37; Al -1.05 -0.34 10.94; Al -1.80 -4.14 -10.08; Al -3.88 1.02 10.30; Al 1.02 -0.47 -11.00; Cu 3.24 3.24 -10.22; Al -3.14 -6.44 -8.79; Al -3.94 -3.89 10.21; Al 1.76 5.71 10.05; Al 1.04 4.49 -10.81; Cu -3.09 -0.16 -11.66; Al 3.24 -0.90 11.59; Al 3.84 5.68 -10.04; Al -0.03 1.92 12.07; Al -3.11 2.53 -11.57; Cu 2.49 1.58 -11.94; Al -3.23 -2.60 -11.63; Al -0.23 -2.96 12.04; Cu 2.21 -3.20 -11.84; Al -1.14 -5.33 11.22; Cu -3.21 -6.30 10.32; Al 3.14 4.03 11.59"}, "run_times": ["relaxations with the learned potential PET-MAD, which propose the guest's sites, 3 runs (96 to 138 atoms): 36 to 374 s each on 16 vCPUs (AMD EPYC).", "r²SCAN relaxation, 32 runs (96 to 138 atoms): 74 to 778 s each on 8 vCPUs (AMD EPYC, AMD EPYC 9755, Intel Xeon).", "r²SCAN single point, with a search for lower electronic states, in the DFT code, 2 runs (96 atoms): 360 to 375 s each on 8 vCPUs (AMD EPYC).", "PBEsol stresses of the perfect crystal, for its lattice, in the DFT code (6 atoms): 51 s on 16 vCPUs (AMD EPYC).", "PBEsol single point, with a search for lower electronic states, in the DFT code, 2 runs (96 atoms): 139 to 158 s each on 8 vCPUs (AMD EPYC, Intel Xeon).", "RPBE stresses of the perfect crystal, for its lattice, in the DFT code (6 atoms): 49 s on 16 vCPUs (AMD EPYC).", "RPBE single point, with a search for lower electronic states, in the DFT code, 2 runs (96 atoms): 138 to 272 s each on 8 vCPUs (AMD EPYC, Intel Xeon).", "r²SCAN single point, with a search for lower electronic states, in the DFT code, 3 runs (138 atoms): 32 to 54 s each on one H100.", "r²SCAN single point, with a search for lower electronic states, in the DFT code, 8 runs (138 atoms): 319 to 1,140 s each on 16 vCPUs (AMD EPYC, Intel Xeon).", "PBEsol single point, with a search for lower electronic states, in the DFT code (138 atoms): 282 s on 16 vCPUs (Intel Xeon).", "PBEsol single point, with a search for lower electronic states, in the DFT code, 2 runs (138 atoms): 16 to 28 s each on one H100.", "RPBE single point, with a search for lower electronic states, in the DFT code (138 atoms): 405 s on 16 vCPUs (Intel Xeon).", "RPBE single point, with a search for lower electronic states, in the DFT code (138 atoms): 16 s on one H200.", "r²SCAN single point, with a search for lower electronic states, in the DFT code (138 atoms): 51 s on one H200.", "PBEsol single point, with a search for lower electronic states, in the DFT code (138 atoms): 28 s on one H200.", "RPBE single point, with a search for lower electronic states, in the DFT code, 2 runs (138 atoms): 23 to 26 s each on one H100."]}